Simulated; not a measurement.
{"formula": "AsPO4", "space_group": "Pnma", "property": "Raman spectrum", "method": {"name": "harmonic modes at Γ, from force constants by displacements in r²SCAN+rVV10, and Born charges and Raman tensors by perturbation theory in r²SCAN, with Placzek's formula for a powder's areas at 532 nm and 300 K, off resonance", "program": "Our DFT code, with our own scripts for the modes, their symmetries and their areas", "known_error": "In our tests on 40 insulators, half of 110 measured Raman lines were met within 1.4%, and nine in ten within 7%; the line of largest area was the one that is measured strongest in 8 of 10 crystals (whose spectra we took from memory), and no efficiency was set against a measured one."}, "notes": ["Strongest means of largest area. Widths aren't calculated, and a narrow line may stand taller.", "Only a few kinds of bond are examined in naming a mode's motion, so it may also stretch others.", "The remaining notes are on the crystal's structure and ground state.", "The gap in r²SCAN+rVV10 is typically 20 to 30% too narrow, by our tests."], "caution": "Some of these results are doubtful; see the notes after them.", "values": {"lines_allowed_by_symmetry": 36, "strongest_line_cm-1": 580, "strongest_line_percent_of_area": 19, "strongest_line_efficiency_1e-9_per_cm_per_sr": 120, "total_efficiency_1e-9_per_cm_per_sr": 640, "lines": [{"frequency_cm-1": 61, "symmetry": "B3g", "area_percent_of_strongest": "<1", "kinetic_energy_and_motion": "As 61%, O 25%"}, {"frequency_cm-1": 68, "symmetry": "B1g", "area_percent_of_strongest": 28, "kinetic_energy_and_motion": "As 53%, O 39%"}, {"frequency_cm-1": 72, "symmetry": "Ag", "area_percent_of_strongest": 8, "kinetic_energy_and_motion": "As 61%, O 26%"}, {"frequency_cm-1": 115, "symmetry": "Ag", "area_percent_of_strongest": 18, "kinetic_energy_and_motion": "As 61%, O 33%"}, {"frequency_cm-1": 119, "symmetry": "B2g", "area_percent_of_strongest": "<1", "kinetic_energy_and_motion": "As 57%, O 32%"}, {"frequency_cm-1": 145, "symmetry": "B3g", "area_percent_of_strongest": "<1", "kinetic_energy_and_motion": "O 99%; turns PO₄ groups"}, {"frequency_cm-1": 152, "symmetry": "B1g", "area_percent_of_strongest": 4, "kinetic_energy_and_motion": "O 82%, As 18%; turns PO₄ groups"}, {"frequency_cm-1": 164, "symmetry": "B2g", "area_percent_of_strongest": 2, "kinetic_energy_and_motion": "As 61%, O 34%"}, {"frequency_cm-1": 167, "symmetry": "Ag", "area_percent_of_strongest": 19, "kinetic_energy_and_motion": "O 70%, P 21%; shifts PO₄ groups"}, {"frequency_cm-1": 210, "symmetry": "B3g", "area_percent_of_strongest": 7, "kinetic_energy_and_motion": "O 86%; turns PO₄ groups"}, {"frequency_cm-1": 225, "symmetry": "B2g", "area_percent_of_strongest": 8, "kinetic_energy_and_motion": "O 72%, P 23%; shifts PO₄ groups"}, {"frequency_cm-1": 253, "symmetry": "B2g", "area_percent_of_strongest": 5, "kinetic_energy_and_motion": "O 52%, As 29%, P 19%"}, {"frequency_cm-1": 257, "symmetry": "B1g", "area_percent_of_strongest": 32, "kinetic_energy_and_motion": "O 76%, P 20%; shifts PO₄ groups"}, {"frequency_cm-1": 280, "symmetry": "Ag", "area_percent_of_strongest": 26, "kinetic_energy_and_motion": "O 52%, As 29%, P 19%"}, {"frequency_cm-1": 305, "symmetry": "B1g", "area_percent_of_strongest": 30, "kinetic_energy_and_motion": "O 87%"}, {"frequency_cm-1": 309, "symmetry": "B3g", "area_percent_of_strongest": 1, "kinetic_energy_and_motion": "O 75%, As 19%"}, {"frequency_cm-1": 386, "symmetry": "Ag", "area_percent_of_strongest": 16, "kinetic_energy_and_motion": "O 81%; bends PO₄ groups"}, {"frequency_cm-1": 418, "symmetry": "B2g", "area_percent_of_strongest": "<1", "kinetic_energy_and_motion": "O 80%; bends PO₄ groups"}, {"frequency_cm-1": 440, "symmetry": "Ag", "area_percent_of_strongest": 78, "kinetic_energy_and_motion": "O 64%, As 18%, P 18%"}, {"frequency_cm-1": 452, "symmetry": "B2g", "area_percent_of_strongest": "<1", "kinetic_energy_and_motion": "O 59%, As 25%, P 17%"}, {"frequency_cm-1": 458, "symmetry": "B1g", "area_percent_of_strongest": 3, "kinetic_energy_and_motion": "O 88%; bends PO₄ groups"}, {"frequency_cm-1": 477, "symmetry": "B3g", "area_percent_of_strongest": "<1", "kinetic_energy_and_motion": "O 89%; bends PO₄ groups"}, {"frequency_cm-1": 562, "symmetry": "B2g", "area_percent_of_strongest": "<1", "kinetic_energy_and_motion": "O 78%, P 18%; bends PO₄ groups"}, {"frequency_cm-1": 580, "symmetry": "Ag", "area_percent_of_strongest": 100, "kinetic_energy_and_motion": "O 78%; bends PO₄ groups"}, {"frequency_cm-1": 583, "symmetry": "B3g", "area_percent_of_strongest": "<1", "kinetic_energy_and_motion": "O 66%, P 24%; bends PO₄ groups"}, {"frequency_cm-1": 600, "symmetry": "B1g", "area_percent_of_strongest": 11, "kinetic_energy_and_motion": "O 66%, P 23%; bends PO₄ groups"}, {"frequency_cm-1": 671, "symmetry": "Ag", "area_percent_of_strongest": 62, "kinetic_energy_and_motion": "O 71%, P 22%; bends PO₄ groups"}, {"frequency_cm-1": 730, "symmetry": "B2g", "area_percent_of_strongest": "<1", "kinetic_energy_and_motion": "O 70%, P 19%; bends PO₄ groups"}, {"frequency_cm-1": 898, "symmetry": "Ag", "area_percent_of_strongest": 1, "kinetic_energy_and_motion": "O 67%, P 33%; stretches P–O antisymmetrically"}, {"frequency_cm-1": 907, "symmetry": "B1g", "area_percent_of_strongest": "<1", "kinetic_energy_and_motion": "O 62%, P 38%; stretches P–O antisymmetrically"}, {"frequency_cm-1": 913, "symmetry": "B3g", "area_percent_of_strongest": "<1", "kinetic_energy_and_motion": "O 60%, P 40%; stretches P–O antisymmetrically"}, {"frequency_cm-1": 968, "symmetry": "B2g", "area_percent_of_strongest": "<1", "kinetic_energy_and_motion": "O 90%; stretches P–O"}, {"frequency_cm-1": 1009, "symmetry": "Ag", "area_percent_of_strongest": 1, "kinetic_energy_and_motion": "O 98%; stretches P–O symmetrically"}, {"frequency_cm-1": 1038, "symmetry": "B2g", "area_percent_of_strongest": "<1", "kinetic_energy_and_motion": "O 77%, P 22%; stretches P–O antisymmetrically"}, {"frequency_cm-1": 1203, "symmetry": "Ag", "area_percent_of_strongest": 60, "kinetic_energy_and_motion": "O 58%, P 41%; stretches P–O antisymmetrically"}, {"frequency_cm-1": 1222, "symmetry": "B2g", "area_percent_of_strongest": 4, "kinetic_energy_and_motion": "O 56%, P 44%; stretches P–O antisymmetrically"}], "optical_modes_by_where_symmetry_allows_them": {"Raman": "11Ag + 7B1g + 11B2g + 7B3g", "infrared": "10B1u + 6B2u + 10B3u", "neither Raman nor infrared": "7Au"}, "mean_electronic_permittivity": 3.24}, "structure": {"cell": {"a": 8.301, "b": 5.04, "c": 7.108}, "sites": [["As", "4c", 0.2494, 0.25, 0.1998], ["P", "4c", 0.0782, 0.25, 0.819], ["O", "4c", 0.2333, 0.25, 0.9457], ["O", "4c", 0.4208, 0.25, 0.5827], ["O", "8d", 0.0971, 0.0043, 0.6863]], "relaxed_in": "r²SCAN+rVV10", "starting_structure": "a measured one from the Crystallography Open Database"}, "ground_state": {"method": "r²SCAN+rVV10", "program": "our DFT code", "energy_above_hull_meV_per_atom": 0, "magnetic_order": "none"}, "notes_on_the_results": {"notes": ["The line at 440 cm⁻¹ is 78% as strong as the strongest, so the calculation's error could make them change places.", "In the vibration at 580 cm⁻¹, with the largest move of an atom taken as 0.1 Å, the first-order changes of length include +0.01 to +0.03 Å for P–O (1.48 to 1.57 Å long, and changing most at 1.57) and +0.02 to +0.08 Å for As–O (1.81 Å long).", "For the three strongest lines, the sites with at least 15% of the kinetic energy are: O1 (53%) and O2 (15%) in the Ag line at 580 cm⁻¹; O3 (50%), As (18%) and P (18%) in the Ag line at 440 cm⁻¹; O3 (55%) and P (22%) in the Ag line at 671 cm⁻¹. An element's sites are numbered in the structure's order.", "A separate calculation of its harmonic spectrum, by frozen waves, found no imaginary mode at its own wavevectors.", "The remaining notes are on the crystal's structure and ground state.", "An estimate puts this formula's other structure higher. It rests on a stored DFT result in VASP's r²SCAN+D4, shifted by a fit to the scale of our DFT code's r²SCAN+rVV10. Only the shift depends on a structure that a learned potential relaxed."]}, "run_times": {"this_property": ["Our DFT code, r²SCAN+rVV10 finite-difference Γ-point phonons with their ground state (24 atoms, 36 k-points): 80 s on 16 vCPUs (AMD EPYC).", "Our DFT code, r²SCAN DFPT permittivity and Born charges with their ground state (24 atoms, 36 k-points, further k-points of its own for the field's response): 15 s on 16 vCPUs (AMD EPYC).", "Our DFT code, r²SCAN DFPT Raman tensors and χ⁽²⁾ with their ground state (24 atoms, 18 k-points, 36-point k-mesh for the density and further k-points of its own for the field's response): 58 s on 16 vCPUs (AMD EPYC).", "Together these used 41 vCPU-minutes."]}}